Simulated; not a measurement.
{"material": "amorphous La₆₈Al₂₁Si₁₁ oxide", "family": "amorphous high-κ oxides", "design": {"base": "La", "second": "Si", "second_percent": 11, "third": "Al", "third_percent": 21, "fourth": null, "fourth_percent": 0, "nitrogen": 0}, "nominal_atomic_percent": {"Al": 8.22, "La": 26.61, "O": 60.86, "Si": 4.31}, "method": "One cell of this glass, which learned potentials quenched from the melt and DFT then relaxed. One cell's values scatter about the glass's. Springs kept the hot anions from pairing. So fast a quench leaves more disorder than a real glass has, and the composition may really crystallise or unmix. VASP then calculated the cells in r²SCAN+rVV10 at one k-point, without spin. A cell counts as relaxed if no force is over 0.15 eV/Å. A learned potential proposes how the ions follow a strain or a field, and directions in which it slides are pinned. That can leave one cell's modulus a fifth too high. The moduli are Voigt's averages, an upper bound. Neighbours are counted within 1.32 times the cation's usual distance to its three nearest anions, and their means are over the cations. The mean bond length averages each kind of bond's median. The formation energy is from the elements' crystals and molecules, whose runs had their own cutoff and k-meshes, with no correction. The electrons' responses are plain r²SCAN's. The spectrum is of independent electrons on a finer mesh, with the empty bands raised by HSE06's shift. Tauc's line is fitted where α is 30,000 to 200,000 per cm, and no gap is given where it ends well below the cells' lowest transitions. The index is at 633 nm, from ε∞ in a finite field, with that spectrum's dispersion.", "check_against_measurements": {"summary": "Against measurements on dense films and bulk glasses of oxides and oxynitrides, this method's mean error, and its root-mean-square error in a change, were: density 1% low and 5% (45 cases); Young's modulus 18% low and 21% (29 cases); index 1% high and 3% (34 cases); dielectric constant κ 3% low and 37% (76 cases); Tauc gap 13% low and 23% (31 cases, and 1 with no value). Over amorphous materials of all sorts, they were 1% high and 2% for 50 bond lengths, and 1% high and 13% for 53 coordination numbers. No formation energy or thermal conductivity was compared.", "properties": {"density": {"bar": "met", "least_change_taken_as_resolved": "12%"}, "Young's modulus": {"bar": "missed, with an error in a change of 21% (23% among films), against a bar of 11% and 64% for predicting no change", "least_change_taken_as_resolved": "26%"}, "refractive index": {"bar": "missed, with an error in a change of 4.1% among films, against a bar of 3.5% and 19% for predicting no change", "least_change_taken_as_resolved": "7%"}, "dielectric constant κ": {"bar": "missed, with an error in a change of 37% (45% among films), against a bar of 15% and 90% for predicting no change", "least_change_taken_as_resolved": "57%"}, "Tauc gap": {"bar": "missed, with an error in a change of 23%, against a bar of 9% and 39% for predicting no change", "least_change_taken_as_resolved": "26%"}, "mean bond length": {"bar": "missed, with an error in a change of 2.7% among films, against a bar of 2% and 22% for predicting no change", "least_change_taken_as_resolved": "4%"}, "mean coordination number": {"bar": "missed, with an error in a change of 13% (15% among films), against a bar of 10% and 69% for predicting no change", "least_change_taken_as_resolved": "17%"}}}, "known_limit": "In the comparison with measurements, five of nine films with much La or Zr had a calculated κ of 1.6 to 1.8 times the measured one, though two of LaLuO₃ had a third too little. So a rise in κ that comes from adding either may not be real.", "atoms_in_the_cell": {"Al": 8, "La": 26, "O": 61, "Si": 5}, "density_g_per_cm3": 5.263, "youngs_modulus_gpa": 78.371, "mean_coordination": 5.667, "mean_bond_length_angstrom": 2.296, "formation_energy_ev_per_atom": -3.549, "static_dielectric_constant": 18.021, "refractive_index": 1.919, "tauc_gap_ev": 5.414, "bulk_modulus_gpa": 76.982, "shear_modulus_gpa": 29.455, "electronic_dielectric_constant": 3.588, "hse06_gap_between_levels_at_gamma_ev": 5.114, "failures": [], "structure_from_the_learned_potential": {"cubic_cell_side_angstrom": 11.602, "positions_angstrom": {"Al": [[9.172, 4.538, 10.022], [1.764, 8.797, 9.427], [5.35, 4.643, 1.96], [3.813, 1.76, 8.845], [2.432, 4.971, 1.142], [9.66, 1.107, 9.65], [9.442, 10.691, 7.069], [7.12, 10.097, 5.436]], "La": [[8.356, 6.505, 5.807], [3.614, 10.228, 0.017], [6.176, 8.043, 3.015], [2.121, 10.962, 3.245], [4.524, 5.86, 5.255], [0.008, 8.331, 6.914], [6.44, 11.601, 8.908], [1.991, 5.257, 7.971], [10.063, 8.794, 3.26], [6.487, 4.099, 8.162], [4.68, 6.84, 11.188], [0.087, 7.065, 11.362], [8.181, 7.944, 9.137], [0.467, 5.862, 4.406], [1.074, 0.633, 7.665], [8.59, 6.281, 1.022], [6.834, 3.316, 4.511], [4.159, 1.935, 0.631], [7.292, 10.392, 0.55], [11.502, 11.248, 0.316], [3.845, 10.079, 6.755], [8.148, 2.473, 0.883], [10.59, 0.639, 4.585], [10.297, 3.809, 7.114], [3.317, 2.533, 5.244], [0.592, 3.172, 10.712]], "O": [[0.904, 7.334, 8.948], [10.703, 7.006, 2.025], [6.213, 10.235, 6.932], [11.113, 10.789, 6.474], [1.224, 1.634, 3.49], [9.424, 2.853, 9.476], [4.34, 0.103, 2.414], [2.87, 2.35, 7.476], [2.137, 6.278, 2.302], [11.339, 10.749, 2.763], [1.894, 3.334, 1.551], [7.64, 8.521, 4.865], [0.532, 3.705, 8.574], [11.41, 1.968, 6.221], [7.768, 4.466, 11.068], [3.253, 8.387, 10.244], [8.994, 0.582, 11.222], [6.808, 5.85, 4.302], [0.091, 5.835, 6.707], [3.973, 11.594, 8.521], [5.442, 0.16, 11.24], [7.01, 0.503, 2.351], [7.482, 9.925, 10.008], [7.972, 3.762, 6.463], [0.845, 9.488, 10.773], [5.197, 3.756, 6.165], [2.421, 4.824, 5.564], [8.972, 0.277, 8.27], [8.594, 11.063, 5.542], [5.925, 10.439, 4.131], [11.414, 0.887, 9.796], [2.569, 11.601, 5.521], [6.277, 6.439, 7.145], [9.45, 7.627, 10.941], [9.209, 2.36, 3.799], [3.937, 7.644, 3.696], [11.427, 3.785, 3.063], [4.597, 4.293, 3.499], [1.767, 9.767, 7.956], [5.787, 7.771, 9.313], [9.847, 4.807, 4.713], [5.502, 2.226, 9.021], [2.533, 8.925, 1.822], [9.414, 8.977, 7.505], [11.246, 1.972, 1.217], [8.165, 8.589, 1.923], [2.898, 2.139, 10.307], [4.434, 5.631, 8.849], [4.085, 4.662, 0.73], [8.909, 4.292, 2.235], [10.397, 7.542, 5.065], [3.939, 7.618, 7.157], [6.14, 6.155, 1.499], [1.396, 8.156, 4.084], [2.049, 0.182, 0.948], [1.728, 5.35, 11.208], [8.831, 5.475, 8.564], [10.508, 4.95, 11.077], [6.126, 3.103, 1.614], [5.438, 1.418, 4.419], [5.391, 8.859, 0.761]], "Si": [[9.82, 3.812, 3.455], [5.066, 6.96, 8.118], [0.67, 2.569, 2.309], [5.708, 0.26, 3.308], [2.507, 7.769, 2.942]]}}, "structure_relaxed_by_dft": {"cubic_cell_side_angstrom": 11.597, "positions_angstrom": {"Al": [[9.173, 4.553, 10.011], [1.765, 8.793, 9.426], [5.363, 4.63, 1.959], [3.82, 1.783, 8.849], [2.434, 4.969, 1.146], [9.653, 1.104, 9.642], [9.439, 10.678, 7.059], [7.124, 10.099, 5.415]], "La": [[8.351, 6.525, 5.802], [3.599, 10.212, 0.031], [6.171, 8.048, 2.992], [2.113, 10.967, 3.249], [4.532, 5.843, 5.255], [0.027, 8.332, 6.901], [6.446, 0.017, 8.889], [1.994, 5.244, 7.955], [10.014, 8.812, 3.274], [6.51, 4.099, 8.173], [4.663, 6.819, 11.192], [0.1, 7.064, 11.372], [8.17, 7.944, 9.132], [0.444, 5.866, 4.393], [1.09, 0.652, 7.675], [8.59, 6.283, 1.015], [6.844, 3.29, 4.528], [4.158, 1.947, 0.618], [7.266, 10.406, 0.54], [11.497, 11.242, 0.319], [3.858, 10.076, 6.762], [8.154, 2.483, 0.845], [10.587, 0.657, 4.606], [10.289, 3.813, 7.115], [3.313, 2.534, 5.242], [0.586, 3.175, 10.718]], "O": [[0.906, 7.336, 8.933], [10.692, 7.035, 2.029], [6.238, 10.225, 6.928], [11.114, 10.787, 6.477], [1.237, 1.634, 3.488], [9.405, 2.852, 9.497], [4.324, 0.132, 2.418], [2.879, 2.372, 7.48], [2.135, 6.278, 2.303], [11.307, 10.755, 2.775], [1.887, 3.335, 1.538], [7.663, 8.528, 4.83], [0.529, 3.689, 8.574], [11.421, 1.977, 6.224], [7.743, 4.515, 11.026], [3.253, 8.381, 10.239], [8.957, 0.579, 11.203], [6.815, 5.84, 4.301], [0.093, 5.832, 6.693], [3.978, 0.02, 8.495], [5.434, 0.168, 11.229], [7.007, 0.512, 2.349], [7.453, 9.92, 9.984], [7.974, 3.613, 6.503], [0.849, 9.474, 10.783], [5.196, 3.764, 6.185], [2.424, 4.839, 5.542], [8.966, 0.263, 8.266], [8.603, 11.053, 5.524], [5.919, 10.428, 4.12], [11.406, 0.885, 9.793], [2.586, 11.591, 5.513], [6.287, 6.442, 7.145], [9.461, 7.598, 10.907], [9.196, 2.343, 3.772], [3.951, 7.635, 3.703], [11.425, 3.781, 3.076], [4.611, 4.253, 3.498], [1.776, 9.78, 7.968], [5.788, 7.735, 9.332], [9.805, 4.796, 4.709], [5.508, 2.245, 9.066], [2.514, 8.931, 1.851], [9.405, 8.959, 7.482], [11.225, 1.974, 1.221], [8.156, 8.603, 1.891], [2.874, 2.141, 10.299], [4.421, 5.608, 8.836], [4.087, 4.653, 0.738], [8.912, 4.291, 2.211], [10.401, 7.533, 5.06], [3.933, 7.614, 7.156], [6.142, 6.148, 1.5], [1.415, 8.132, 4.134], [2.03, 0.184, 0.943], [1.74, 5.362, 11.201], [8.839, 5.467, 8.533], [10.504, 4.94, 11.085], [6.134, 3.096, 1.588], [5.435, 1.407, 4.442], [5.369, 8.853, 0.78]], "Si": [[9.809, 3.802, 3.443], [5.062, 6.948, 8.12], [0.67, 2.568, 2.308], [5.702, 0.263, 3.309], [2.508, 7.764, 2.966]]}}, "run_times": ["melt and quench on the learned potential PET-MAD-S 1.6 (with VASP's single points, to correct its pressure), 6 runs (97 to 100 atoms): 3,851 to 13,198 s each on 4 vCPUs (AMD EPYC, Intel Xeon).", "r²SCAN+rVV10 relaxation in VASP, 6 runs (97 to 100 atoms): 477 to 3,428 s each on 16 vCPUs (AMD EPYC, Intel Xeon).", "r²SCAN response to a field in VASP, 4 runs (97 to 100 atoms): 2,105 to 3,480 s each on 16 vCPUs (AMD EPYC, Intel Xeon).", "r²SCAN+rVV10 force constants in VASP, 4 runs (97 to 100 atoms): 1,019 to 1,586 s each on 16 vCPUs (AMD EPYC).", "r²SCAN+rVV10 elastic constants in VASP, 6 runs (97 to 100 atoms): 1,493 to 2,544 s each on 16 vCPUs (AMD EPYC, Intel Xeon).", "HSE06 levels in VASP, 4 runs (97 to 100 atoms): 264 to 482 s each on 16 vCPUs (AMD EPYC, Intel Xeon).", "r²SCAN optical spectrum in VASP, 4 runs (97 to 100 atoms): 1,035 to 2,237 s each on 16 vCPUs (AMD EPYC, Intel Xeon)."]}